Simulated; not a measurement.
{"property": "capture of carriers at a defect's level", "host": "polar orthorhombic HfO₂", "formula": "HfO2", "space_group": "Pca2_1", "defect": "C on a site of O", "symbol": "C_O", "level": "(+4/+3)", "lies_on": "site 2 of O's 2 kinds (4 Hf at a mean 2.18 Å in the crystal)", "method": "Every value is calculated by DFT, and not measured, in our plane-wave PAW DFT code. Each is under its method's name: the screened hybrid HSE06; DD-r²SCAN, which is r²SCAN with a share of 1/ε∞ = 0.212 of unscreened exact exchange; the middle-range hybrid HISS; or plain r²SCAN, whose gap is too narrow. The cell has 144 sites, on r²SCAN's lattice, with one mean-value k-point and smooth cutoffs centred on 510 eV (HSE06 and HISS) and 540 eV (DD-r²SCAN and r²SCAN). Each charge's start came from a search of many sites, shapes and spins in r²SCAN and HSE06, on an earlier build. HSE06 relaxed those starts. To find two states that a downhill path joins, one charge's structure is then given the other charge and relaxed. Each method relaxed both states at those spins, and followed each along the line through the minima, with closed shells kept unpolarised. Lower electronic states were searched for at both minima's structures, and not at the other points. The points take a looser SCF tolerance than the default, which moved a test's energy by under 0.2 meV. Where the carrier leaves its orbital on the defect, the difference of the two curves is extended as a straight line. Levels have Kumagai and Oba's correction (Phys. Rev. B 89, 195205), and count from that method's own band edges. The ions beyond the cell are added, as a second vibration that a point charge displaces, to the relaxation energies, Huang–Rhys factors, light, barriers and cross-sections. Cross-sections follow Alkauskas, Yan and Van de Walle (Phys. Rev. B 90, 075202), on each method's anharmonic curves. All take HSE06's electron–phonon coupling with the bands within 26 meV of the edge, uncorrected for the cell's charge, and a point charge's Sommerfeld factor at HSE06's harmonic mean mass. That analysis is by our own code. There is no spin–orbit coupling, dispersion term, vibrational entropy or narrowing of the gap by vibrations.", "lab_check": {"result": "This kind missed most of the marks that were set before it was compared with measurements. Only its levels passed. The figures are HSE06's, mostly for Si, Ge and GaN, and no gate oxide or silicon nitride was checked.", "levels": "Passed in HSE06 and DD-r²SCAN, and missed in the other two. 55 of 57 were found, and missed by 0.13 eV on average (10% of the gap), and by up to 0.67. DD-r²SCAN's missed by 0.13, HISS's by 0.18 and r²SCAN's by 0.28. Differences within a host missed by 0.14 eV, which is 90% of their mean size, though those over 0.2 eV had the right sign in 93% of pairs. The only three in oxides (Ga₂O₃ and ZnO) were all about 0.4 eV too shallow (34 to 71% of their depth). HSE06's gaps of GaN and AlN are 8% too narrow, and the other hybrids' 5 to 16% too wide. Oxides' gaps may be further off.", "relaxation_energies": "Missed. 20 were too large by 0.17 eV on average (53% of the measured mean), as an offset and not a factor, and the other hybrids' were larger still. In GaN about 0.07 eV of that comes from how the measured ones are defined. Changes within a host were good to 28%, and those over 0.1 eV had the right sign in 96% of pairs. Ten phonon energies were 37% too low, largely as they leave out the ions beyond the cell.", "light": "Missed. All 16 energies were too low, by 0.45 eV on average (17%; DD-r²SCAN's missed by 12% and HISS's by 11%) and by up to 1.3 in ZnO, though changes over 0.2 eV within a host all had the right sign. Ten widths in GaN were within 11% on average, but their order was unreliable.", "cross_sections": "Missed badly. 30 of 44 got a value. The 16 that release under three times their relaxation energy were off by a median factor of 10, and by up to 10⁵. The other 14 were off by a median factor of about 6,000, and by up to 10¹⁰ or more, nearly all too low, as were all 7 at attractive centres.", "barriers": "Missed. The cross-sections' own had a value for only 11, which missed by 0.02 eV on average, or as much as their size. Of the 16 classical barriers on the curves, 8 were under 0.1 eV, and the rest were 0.12 to 2.3 eV. So a high barrier or a small cross-section here doesn't show that the real capture is slow."}, "known_error": "A random sample, of 69 levels of 25 defects, was repeated in HSE06 in a cell about twice as large, at one k-point. In gaps over 2 eV the levels moved by 0.3% of the gap on average, the relaxation energies by 1.5% of their mean and the barriers by 5% of theirs. In narrower gaps those were 1.3%, 7% and 27%, the last mostly in a few cases. Cross-sections typically moved under twofold, but at worst by over 10⁵ (in Ge). By the later, fuller set of those repeats, about one in nine distances between the minima, and one in seven Huang–Rhys factors, moved by 10% or more. Searching 26 crossings in all coordinates changed their barriers by about 20% of their mean, and lowered 5 by over 0.1 eV. In a small cell, VASP's HSE06 repeated 172 sums of the two relaxation energies to 0.3% of their mean in the wider gaps, and to 0.5% in the narrower. In one more it ended in another electronic state, and was 55% higher. A barrier that rests on an extended curve is rough. Searching 61 defects again, with three times the random moves, found a lower state at 7 of their 183 stable charges (4%).", "definitions": "Q is the mass-weighted distance along the straight line from the higher charge's minimum (x = 0) to the lower's (x = 1). A charge's relaxation energy is its energy at the other's structure above its own minimum. Its phonon energy is from the cell's curvature along Q about that minimum, and its Huang–Rhys factor counts the phonons in its relaxation. A barrier on the curves is the least classical energy at which the two states meet, with the carrier at its band's edge. Tunnelling or a crossing off the line can make a real activation energy far lower, and a repulsive centre's field adds to it. Marcus's is (released − λ)²/4λ, for the mean relaxation energy λ, where the two are within twofold. A capture is inverted if it releases more than the final charge's relaxation energy. Light's energies are vertical ones, between the level and that band's edge. They're given where they lie in the gap and both charges keep the carrier on the defect, and don't show that it glows. A width is at half height, for a Gaussian. It takes one vibration along the line for all those in the cell, and so is narrower than they would give wherever soft and stiff ones both take part. A cross-section is for direct capture by many phonons alone, into one final structure, and is the coefficient over √(3kT/m), with the density-of-states mass. It leaves out capture through excited or hydrogen-like states, other vibrations, Auger capture and light, so a real one can be far larger. The carrier is taken to be in its band, though many oxides trap holes by themselves. A host's atom between the sites, with an empty site beside it, has sometimes just swung aside by about 1 Å, with its bonds whole. A small v is a vacancy.", "band_gap_eV": {"HSE06": 6.09, "DD-r²SCAN": 6.88, "HISS": 6.97, "r²SCAN": 4.94}, "level_above_valence_band_eV": {"HSE06": 2.42, "DD-r²SCAN": 2.73, "HISS": 2.95, "r²SCAN": 1.59}, "distance_between_the_minima_u½Å": {"HSE06": 3.56, "DD-r²SCAN": 3.54, "HISS": 3.62, "r²SCAN": 3.42}, "longest_move_of_an_atom_Å": {"HSE06": 0.21, "DD-r²SCAN": 0.21, "HISS": 0.22, "r²SCAN": 0.2}, "part_of_each_relaxation_energy_from_ions_beyond_the_cell_eV": 0.29, "states": [{"charge": 4, "net_spin_μB": 0, "structure_in_HSE06": "One C lies between the sites, with 2 O at 1.29 to 1.30 Å and 3 Hf at 2.24 to 2.70 Å. A 4-fold site of O is empty, 1.71 Å from the C.", "relaxation_energy_eV": {"HSE06": 1.5, "DD-r²SCAN": 1.56, "HISS": 1.65, "r²SCAN": 1.37}, "phonon_energy_meV": {"HSE06": 27, "DD-r²SCAN": 28, "HISS": 28, "r²SCAN": 27}, "Huang_Rhys_factor": {"HSE06": 48.0, "DD-r²SCAN": 49.0, "HISS": 51.0, "r²SCAN": 43.0}}, {"charge": 3, "net_spin_μB": 1, "structure_in_HSE06": "One C lies between the sites, with 2 O at 1.38 Å and 3 Hf at 2.25 to 2.74 Å. A 4-fold site of O is empty, 1.55 Å from the C.", "relaxation_energy_eV": {"HSE06": 1.53, "DD-r²SCAN": 1.6, "HISS": 1.69, "r²SCAN": 1.43}, "phonon_energy_meV": {"HSE06": 32, "DD-r²SCAN": 33, "HISS": 33, "r²SCAN": 31}, "Huang_Rhys_factor": {"HSE06": 42.0, "DD-r²SCAN": 44.0, "HISS": 46.0, "r²SCAN": 40.0}}], "electron_capture": {"reaction": "C_O(+4) + e⁻ → C_O(+3)", "centre": "attractive", "energy_released_eV": {"HSE06": 3.67, "DD-r²SCAN": 4.14, "HISS": 4.02, "r²SCAN": 3.34}, "barrier_rests_on_an_extended_curve_in": "HSE06, DD-r²SCAN, HISS and r²SCAN", "Marcus's_barrier_eV": {"HSE06": 0.76, "DD-r²SCAN": 1.04, "HISS": 0.83, "r²SCAN": 0.68}, "emitted_light_eV": {"HSE06": 2.13, "DD-r²SCAN": 2.54, "HISS": 2.33, "r²SCAN": 1.92}, "its_width_at_0_K_eV": {"HSE06": 0.53, "DD-r²SCAN": 0.55, "HISS": 0.56, "r²SCAN": 0.52}, "absorbed_light_that_frees_the_carrier_eV": {"HSE06": 5.17, "DD-r²SCAN": 5.71, "HISS": 5.67, "r²SCAN": 4.71}, "doubts_on_the_cross_section": "An attractive centre often captures much faster through its hydrogen-like states.", "direct_multiphonon_cross_section_at_300_K_cm²": {"HSE06": 1.8e-23, "DD-r²SCAN": "under 1e-24", "HISS": 2.4e-24, "r²SCAN": 8.8e-22}, "in_HSE06": {"coupling_eV_per_u½Å": 0.019, "coupling_taken_at": "C_O(+3)", "Sommerfeld_factor_at_300_K": 40.0, "coefficient_at_300_K_cm³_per_s": 1.6e-16, "cross_section_cm²": {"150 K": 1e-24, "450 K": 4.6e-22}, "its_activation_energy_near_300_K_eV": 0.17}}, "hole_capture": {"reaction": "C_O(+3) + h⁺ → C_O(+4)", "centre": "repulsive", "energy_released_eV": {"HSE06": 2.42, "DD-r²SCAN": 2.73, "HISS": 2.95, "r²SCAN": 1.59}, "barrier_on_the_curves_eV": {"r²SCAN": 0.01}, "Marcus's_barrier_eV": {"HSE06": 0.13, "DD-r²SCAN": 0.21, "HISS": 0.24, "r²SCAN": 0.01}, "emitted_light_eV": {"HSE06": 0.92, "DD-r²SCAN": 1.17, "HISS": 1.3, "r²SCAN": 0.23}, "its_width_at_0_K_eV": {"HSE06": 0.56, "DD-r²SCAN": 0.57, "HISS": 0.59}, "absorbed_light_that_frees_the_carrier_eV": {"HSE06": 3.96, "DD-r²SCAN": 4.33, "HISS": 4.63, "r²SCAN": 3.02}, "doubts_on_the_cross_section": "With the coupling at C_O(+3) instead, HSE06 gives 1.9e-22 cm². A point charge overstates the repulsion of so heavy or weakly screened a carrier.", "direct_multiphonon_cross_section_at_300_K_cm²": {"HSE06": 8.9e-21, "DD-r²SCAN": 8.7e-22, "HISS": 3.1e-22, "r²SCAN": 5.2e-19}, "its_range_among_the_hybrids_in_decades": 1.5, "in_HSE06": {"coupling_eV_per_u½Å": 0.054, "coupling_taken_at": "C_O(+4)", "Sommerfeld_factor_at_300_K": 5.6e-06, "coefficient_at_300_K_cm³_per_s": 5.6e-14, "cross_section_cm²": {"150 K": 7.8e-23, "450 K": 1.2e-19}, "its_activation_energy_near_300_K_eV": 0.17}}, "agreement_between_methods": {"the_level_lies": {"in the gap's lower half": "HSE06, DD-r²SCAN, HISS and r²SCAN"}, "the_lower_barrier_on_the_curves_is": {"the hole's": "HSE06, DD-r²SCAN, HISS and r²SCAN"}, "the_electron's_capture_is": {"inverted": "HSE06, DD-r²SCAN, HISS and r²SCAN"}, "the_hole's_capture_is": {"inverted": "HSE06, DD-r²SCAN, HISS and r²SCAN"}, "range_of_λ_among_the_hybrids_as_percent_of_its_mean": 10}, "atoms_in_HSE06": {"orbital_that_takes_the_carrier": "By Löwdin's projections at x = 0.5 and one k-point, which can make like atoms differ, it has 46% on C1 (mostly p), 11% on O1 (mostly p), 9% on O2 (mostly p), 8% on Hf4 (mostly d) and 7% on Hf1 (mostly d), and 1% on the half of the atoms that is furthest from the defect.", "bonds_and_near_distances_that_change_most_Å_from_+4_to_+3": ["Hf4–C1 2.646 → 2.342", "Hf6–O2 2.469 → 2.279", "Hf1–O1 2.481 → 2.316", "O4–Hf7 2.286 → 2.132", "O1–C1 1.287 → 1.384", "O2–C1 1.300 → 1.382"], "columns": "atom | place at x = 0, in Å from the defect's middle | move to x = 1, in Å | moments at x = 0 and 1, in μB | Bader charges likewise", "nearest_atoms": ["C1 | -0.23 0.81 0.15 | 0.14 -0.14 0.06 | 0.00 0.45 | 1.15 0.51", "O1 | -1.39 1.22 0.50 | 0.03 -0.08 -0.05 | 0.00 0.11 | -1.32 -1.29", "O2 | 0.73 1.64 0.46 | 0.07 0.09 -0.13 | 0.00 0.10 | -1.35 -1.31", "Hf1 | -1.27 0.10 -1.71 | 0.02 0.06 0.06 | 0.00 0.11 | 2.68 2.67", "O3 | 0.84 -2.99 0.38 | 0.01 0.00 0.00 | 0.00 0.00 | -1.40 -1.40", "O4 | 0.39 -0.82 2.18 | 0.04 -0.09 0.17 | 0.00 0.04 | -1.41 -1.40", "Hf2 | 1.54 -2.31 -1.46 | -0.01 0.02 0.00 | 0.00 0.00 | 2.76 2.76", "Hf3 | -0.94 -2.34 1.28 | 0.03 0.01 0.00 | 0.00 0.00 | 2.78 2.78", "O5 | 0.40 -0.85 -2.55 | 0.00 0.01 0.00 | 0.00 0.00 | -1.40 -1.41", "O6 | -2.25 -1.09 -0.20 | 0.00 -0.04 0.02 | 0.00 0.00 | -1.42 -1.42", "O7 | -0.29 1.86 -2.12 | 0.00 0.02 -0.05 | 0.00 0.01 | -1.36 -1.37", "Hf4 | 2.05 0.11 1.31 | -0.12 0.02 -0.02 | 0.00 0.09 | 2.74 2.72", "O8 | 2.75 -1.16 -0.13 | -0.03 0.02 0.00 | 0.00 0.00 | -1.40 -1.40", "Hf5 | -0.87 3.16 1.31 | 0.01 -0.08 -0.07 | 0.00 0.01 | 2.76 2.77", "Hf6 | 1.49 2.92 -1.51 | -0.03 -0.01 0.01 | 0.00 0.02 | 2.78 2.79", "Hf7 | 1.48 -2.17 3.67 | 0.00 -0.02 0.02 | 0.00 0.01 | 2.80 2.79"]}, "curves_in_HSE06": {"columns": "x | Q in u½Å | the cell's energy in eV above its own minimum, of C_O(+4) | of C_O(+3). Brackets mark a point that the curve leaves out, as one charge's electrons are changing their state there or before it, and a dash one that wasn't obtained.", "points": ["-1.52 | -5.42 | 2.610 | –", "-1.12 | -4.00 | 1.405 | –", "-0.73 | -2.61 | 0.598 | (2.937)", "-0.35 | -1.24 | 0.135 | 2.026", "0.00 | 0.00 | 0.000 | 1.241", "0.25 | 0.89 | 0.072 | 0.744", "0.50 | 1.78 | 0.291 | 0.350", "0.75 | 2.67 | 0.668 | 0.092", "1.00 | 3.56 | 1.210 | 0.000", "1.31 | 4.67 | 2.131 | 0.159", "1.60 | 5.69 | 3.225 | 0.618", "1.89 | 6.71 | 4.529 | 1.419", "2.18 | 7.74 | (6.028) | 2.621"]}, "host_crystal": {"primitive_cell_Å": ["0.0000 5.0301 0.0000", "0.0000 0.0000 5.0588", "5.2461 0.0000 0.0000"], "supercell_matrix": [[-2, 1, -1], [1, -2, -1], [-1, -2, 1]], "nearest_image_Å": 12.4, "means_over_directions_in_r²SCAN": {"optical_permittivity": 4.71, "static_permittivity": 21.6, "mean_longitudinal_optical_phonon_meV": 81}, "masses_of_one_band_and_valley_in_HSE06": {"electron": {"density_of_states": 1.9, "harmonic_mean": 1.8}, "hole": {"density_of_states": 3.5, "harmonic_mean": 1.9}}}, "notes_on_the_results": {"notes_with_values_in_HSE06_unless_they_name_another_method": ["This C_O(+4) lies 0.43 eV above the lowest that was found at that charge, and so is metastable. The level between the two charges' lowest states is at 2.85 eV from the valence band's edge.", "In C_O(+4), C has left its site.", "In C_O(+3), C has left its site."]}, "run_times": ["HSE06 relaxation and search for lower electronic states in our DFT code, 4 runs (144 atoms): 30 to 37 s each on one H100.", "HSE06 in our DFT code: both charges' relaxations, the points of both curves, and the searches for lower electronic states (144 atoms): 214 s on one H100.", "HSE06 relaxation of the perfect supercell, and band edges in the primitive cell, in our DFT code (144 atoms): 20 s on one H200.", "HSE06 electron–phonon couplings with the band edges in our DFT code (144 atoms): 179 s on one H100.", "DD-r²SCAN in our DFT code: both charges' relaxations, the points of both curves, and the searches for lower electronic states (144 atoms): 262 s on one H100.", "DD-r²SCAN relaxation of the perfect supercell, and band edges in the primitive cell, in our DFT code (144 atoms): 23 s on one H200.", "HISS in our DFT code: both charges' relaxations, the points of both curves, and the searches for lower electronic states (144 atoms): 303 s on one H100.", "HISS relaxation of the perfect supercell, and band edges in the primitive cell, in our DFT code (144 atoms): 46 s on one H200.", "r²SCAN in our DFT code: both charges' relaxations, the points of both curves, and the searches for lower electronic states (144 atoms): 1,466 s on 32 vCPUs (AMD EPYC 9755).", "r²SCAN relaxation of the perfect supercell, and band edges in the primitive cell, in our DFT code (144 atoms): 34 s on 32 vCPUs (AMD EPYC)."]}